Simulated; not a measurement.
{"formula": "YAg2BiS4", "space_group": "P2/m", "property": "infrared spectrum", "method": {"name": "r²SCAN, from the harmonic vibrations at Γ and the Born charges", "program": "dft", "known_error": "In our tests of r²SCAN on 200 measured infrared and Raman lines of 41 crystals, half of the frequencies were within 1.6% and nine in ten within 7%, soft ones worst, but no intensity was compared with a measurement."}, "notes": ["By symmetry, the optical modes are 4Ag + 2Bg, seen in Raman spectra alone; and 5Au + 10Bu, seen in infrared spectra alone.", "Only a few kinds of bond are examined in naming a mode's motion, so it may also stretch others.", "The lines are at their harmonic, transverse frequencies. Stability away from Γ wasn't calculated. Intensities are areas, averaged over directions and for a mole of the formula as it's written. A relative one has the largest as 100, and is null where symmetry forbids the line. Brackets give the direction of the field that is absorbed. Only the main shares of the kinetic energy are given.", "The values leave out spin–orbit coupling.", "The remaining notes are on the crystal's structure and ground state.", "r²SCAN puts Cu's and Ag's filled d levels too high, so such a compound's gap is typically 0.6 to 1.1 eV too narrow, and can close.", "With spin–orbit coupling a gap in r²SCAN is usually too narrow, so it needn't be nearer the real one than the gap without."], "structure": {"cell": {"a": 6.665, "b": 4.013, "c": 6.997, "beta": 110.72}, "sites": [["Ag", "1a", 0, 0, 0], ["Ag", "1f", 0, 0.5, 0.5], ["Y", "1e", 0.5, 0.5, 0], ["Bi", "1g", 0.5, 0, 0.5], ["S", "2m", 0.2561, 0, 0.756], ["S", "2n", 0.2485, 0.5, 0.2413]], "relaxed_in": "r²SCAN", "starting_structure": "a calculated one from the Alexandria database"}, "values": {"infrared_active_lines": 15, "strongest_line_cm-1": 133, "its_intensity_km_per_mol": 1239, "total_intensity_km_per_mol": 4698, "highest_polar_longitudinal_frequency_cm-1": 272, "lines": [{"frequency_cm-1": 34, "symmetry": "Bu (⊥ b)", "relative_intensity": 0, "raman_active": false, "kinetic_energy": "Ag 74%, Bi 15%"}, {"frequency_cm-1": 38, "symmetry": "Au (∥ b)", "relative_intensity": 3, "raman_active": false, "kinetic_energy": "Ag 89%"}, {"frequency_cm-1": 46, "symmetry": "Bu (⊥ b)", "relative_intensity": 8, "raman_active": false, "kinetic_energy": "Ag 77%"}, {"frequency_cm-1": 53, "symmetry": "Bu (⊥ b)", "relative_intensity": 2, "raman_active": false, "kinetic_energy": "Ag 36%, Y 29%, Bi 24%"}, {"frequency_cm-1": 57, "symmetry": "Bu (⊥ b)", "relative_intensity": 8, "raman_active": false, "kinetic_energy": "Ag 74%, Y 15%"}, {"frequency_cm-1": 61, "symmetry": "Au (∥ b)", "relative_intensity": 4, "raman_active": false, "kinetic_energy": "Ag 58%, Y 28%"}, {"frequency_cm-1": 61, "symmetry": "Au (∥ b)", "relative_intensity": 19, "raman_active": false, "kinetic_energy": "Bi 60%, Y 16%"}, {"frequency_cm-1": 77, "symmetry": "Bu (⊥ b)", "relative_intensity": 8, "raman_active": false, "kinetic_energy": "Ag 57%, Bi 30%"}, {"frequency_cm-1": 125, "symmetry": "Bu (⊥ b)", "relative_intensity": 57, "raman_active": false, "kinetic_energy": "S 45%, Bi 39%"}, {"frequency_cm-1": 133, "symmetry": "Au (∥ b)", "relative_intensity": 100, "raman_active": false, "kinetic_energy": "S 76%, Y 18%", "motion": "stretches Ag–S"}, {"frequency_cm-1": 145, "symmetry": "Bu (⊥ b)", "relative_intensity": 78, "raman_active": false, "kinetic_energy": "S 55%, Y 44%"}, {"frequency_cm-1": 186, "symmetry": "Ag", "relative_intensity": null, "raman_active": true, "kinetic_energy": "S 100%", "motion": "stretches Ag–S and Y–S"}, {"frequency_cm-1": 189, "symmetry": "Bg", "relative_intensity": null, "raman_active": true, "kinetic_energy": "S 100%", "motion": "stretches Ag–S and Y–S"}, {"frequency_cm-1": 191, "symmetry": "Bu (⊥ b)", "relative_intensity": 19, "raman_active": false, "kinetic_energy": "S 77%"}, {"frequency_cm-1": 192, "symmetry": "Au (∥ b)", "relative_intensity": 27, "raman_active": false, "kinetic_energy": "S 76%, Y 24%", "motion": "stretches Y–S"}, {"frequency_cm-1": 202, "symmetry": "Ag", "relative_intensity": null, "raman_active": true, "kinetic_energy": "S 100%", "motion": "stretches Ag–S"}, {"frequency_cm-1": 202, "symmetry": "Bg", "relative_intensity": null, "raman_active": true, "kinetic_energy": "S 100%", "motion": "stretches Ag–S"}, {"frequency_cm-1": 221, "symmetry": "Bu (⊥ b)", "relative_intensity": 38, "raman_active": false, "kinetic_energy": "S 62%, Y 33%", "motion": "stretches Y–S"}, {"frequency_cm-1": 235, "symmetry": "Bu (⊥ b)", "relative_intensity": 8, "raman_active": false, "kinetic_energy": "S 75%, Y 22%", "motion": "stretches Y–S and Ag–S"}, {"frequency_cm-1": 256, "symmetry": "Ag", "relative_intensity": null, "raman_active": true, "kinetic_energy": "S 100%", "motion": "stretches Ag–S"}, {"frequency_cm-1": 275, "symmetry": "Ag", "relative_intensity": null, "raman_active": true, "kinetic_energy": "S 100%", "motion": "stretches Ag–S and Y–S"}]}, "ground_state": {"method": "r²SCAN", "program": "dft", "energy_above_hull_meV_per_atom": 26, "magnetic_order": "none"}, "notes_on_the_results": {"notes": ["The Born charges, as means over directions and each element's atoms, are 1.66 for Ag, 3.75 for Y, 5.25 for Bi and −3.08 for S. A line's dipole needn't follow from the mean Born charges, since their principal values run from 1.18 to 2.08 for Ag, from 2.36 to 4.78 for Y, from 3.45 to 6.47 for Bi and from −3.99 to −2.20 for S."]}, "run_times": {"this_property": ["r²SCAN DFPT Γ-point phonons, permittivity and Born charges with their ground state (8 atoms, 96 k-points, 462-point k-mesh for the density and further k-points of its own for the field's response): 1.9 min on 16 vCPUs (Intel Xeon)."]}}